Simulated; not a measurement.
{"series": "Permittivity and gap: perovskite BaZrO₃ with 1 Bi for Ba and 1 M for Ba in 8 formula units, in the lowest arrangement found, stress-free", "what_changes": "M", "about": "These values are gathered from the members' own records, and the series may have further members that aren't given here. A pair of members is compared in the methods that have both. The methods disagree on it if two put it in opposite orders, each by more than any stated margin, and it's otherwise too close to tell if one is within that margin. Signs are counted likewise. A percentage is null where the mean size is within the margin. Agreement between methods doesn't show that they're right.", "quantities": [{"quantity": "1000 over the mean static permittivity", "methods_and_checks": ["DFT in VASP at 0 K, in small ordered cells, from structures that the learned potential PET-MAD proposed. Each functional has its own relaxations. A ferroelectric cell's permittivity is that of one frozen domain. So a dopant or strain that makes it more polar can lower it here, and yet raise it at room temperature, by bringing the Curie point nearer. No such permittivity has a check against measurements. Of the checks against measurements that bear on such cells, r²SCAN+rVV10 passed 2 and missed 1, as the members' records say. It missed the check of changes with doping and alloying. A doped cell is one arrangement in one shape of cell, either of which can decide the sign of a change."], "members": [{"member": "K", "note": "By formal charges, its ions' shifts give a polarisation in µC/cm² of 15.6 in r²SCAN+rVV10, 16.3 in PBEsol and 15.9 in the LDA. Its own record lists a doubt.", "r²SCAN+rVV10": 25.0, "PBEsol": 22.4, "LDA": 24.1}, {"member": "Li", "note": "By formal charges, its ions' shifts give a polarisation in µC/cm² of 21.9 in r²SCAN+rVV10, 22.8 in PBEsol and 22.6 in the LDA. Its own record lists a doubt.", "r²SCAN+rVV10": 30.1, "PBEsol": 26.2, "LDA": 28.1}, {"member": "Na", "note": "By formal charges, its ions' shifts give a polarisation in µC/cm² of 14.8 in r²SCAN+rVV10, 15.6 in PBEsol and 14.3 in the LDA. Its own record lists a doubt.", "r²SCAN+rVV10": 22.9, "PBEsol": 19.3, "LDA": 22.4}], "agreement": {"margin": 0.4, "all methods": {"on_each_member's_sign": {"agree": 3, "disagree": 0}, "on_each_pair's_order": {"agree": 3, "disagree": 0}}, "PBEsol against r²SCAN+rVV10": {"on_each_member's_sign": {"agree": 3, "disagree": 0}, "on_each_pair's_order": {"agree": 3, "disagree": 0}, "mean_difference": -3.37, "mean_absolute_difference_as_percent_of_the_mean_size": 12.9, "mean_absolute_difference_in_changes_between_members_as_percent_of_their_mean_size": 18.1}, "LDA against r²SCAN+rVV10": {"on_each_member's_sign": {"agree": 3, "disagree": 0}, "on_each_pair's_order": {"agree": 3, "disagree": 0}, "mean_difference": -1.13, "mean_absolute_difference_as_percent_of_the_mean_size": 4.4, "mean_absolute_difference_in_changes_between_members_as_percent_of_their_mean_size": 20.8}}}, {"quantity": "the permittivity between fields of ±1 MV/cm along the most polarisable axis", "methods_and_checks": ["DFT in VASP at 0 K, in small ordered cells, from structures that the learned potential PET-MAD proposed. Each functional has its own relaxations. For such cells it has no check against measurements. A doped cell is one arrangement in one shape of cell, either of which can decide the sign of a change."], "members": [{"member": "K", "note": "Its own record lists a doubt.", "r²SCAN+rVV10": 41.3, "PBEsol": 45.7, "LDA": 41.7}, {"member": "Li", "note": "Its own record lists a doubt.", "r²SCAN+rVV10": 34.2, "PBEsol": 40.1, "LDA": 38.1}, {"member": "Na", "note": "Its own record lists a doubt.", "r²SCAN+rVV10": 48.4, "PBEsol": 59.2, "LDA": 48.5}], "agreement": {"margin": 1.5, "all methods": {"on_each_member's_sign": {"agree": 3, "disagree": 0}, "on_each_pair's_order": {"agree": 3, "disagree": 0}}, "PBEsol against r²SCAN+rVV10": {"on_each_member's_sign": {"agree": 3, "disagree": 0}, "on_each_pair's_order": {"agree": 3, "disagree": 0}, "mean_difference": 7.03, "mean_absolute_difference_as_percent_of_the_mean_size": 17.0, "mean_absolute_difference_in_changes_between_members_as_percent_of_their_mean_size": 45.1}, "LDA against r²SCAN+rVV10": {"on_each_member's_sign": {"agree": 3, "disagree": 0}, "on_each_pair's_order": {"agree": 3, "disagree": 0}, "mean_difference": 1.47, "mean_absolute_difference_as_percent_of_the_mean_size": 3.6, "mean_absolute_difference_in_changes_between_members_as_percent_of_their_mean_size": 26.8}}}, {"quantity": "the gap, in eV", "methods_and_checks": ["DFT in VASP at 0 K, in small ordered cells, from structures that the learned potential PET-MAD proposed. Each functional has its own relaxations, but for the hybrids and any G₀W₀, which are on the r²SCAN+rVV10 structures. Of the checks against measurements that bear on such cells, HSE06 passed 1 and missed none, as the members' records say. A doped cell is one arrangement in one shape of cell, either of which can decide the sign of a change."], "members": [{"member": "K", "note": "Its own record lists a doubt.", "r²SCAN+rVV10": 3.78, "PBEsol": 3.26, "LDA": 3.28, "HSE06": 4.8, "dielectric-dependent hybrid": 5.11}, {"member": "Li", "note": "Its own record lists a doubt.", "r²SCAN+rVV10": 3.91, "PBEsol": 3.38, "LDA": 3.39, "HSE06": 4.92, "dielectric-dependent hybrid": 5.26}, {"member": "Na", "note": "Its own record lists a doubt.", "r²SCAN+rVV10": 3.83, "PBEsol": 3.31, "LDA": 3.34, "HSE06": 4.85, "dielectric-dependent hybrid": 5.16}], "agreement": {"margin": 0.02, "all methods": {"on_each_member's_sign": {"agree": 3, "disagree": 0}, "on_each_pair's_order": {"agree": 3, "disagree": 0}}, "PBEsol against r²SCAN+rVV10": {"on_each_member's_sign": {"agree": 3, "disagree": 0}, "on_each_pair's_order": {"agree": 3, "disagree": 0}, "mean_difference": -0.523, "mean_absolute_difference_as_percent_of_the_mean_size": 13.6, "mean_absolute_difference_in_changes_between_members_as_percent_of_their_mean_size": 7.7}, "LDA against r²SCAN+rVV10": {"on_each_member's_sign": {"agree": 3, "disagree": 0}, "on_each_pair's_order": {"agree": 3, "disagree": 0}, "mean_difference": -0.503, "mean_absolute_difference_as_percent_of_the_mean_size": 13.1, "mean_absolute_difference_in_changes_between_members_as_percent_of_their_mean_size": 23.1}, "HSE06 against r²SCAN+rVV10": {"on_each_member's_sign": {"agree": 3, "disagree": 0}, "on_each_pair's_order": {"agree": 3, "disagree": 0}, "mean_difference": 1.02, "mean_absolute_difference_as_percent_of_the_mean_size": 26.5, "mean_absolute_difference_in_changes_between_members_as_percent_of_their_mean_size": 7.7}, "dielectric-dependent hybrid against r²SCAN+rVV10": {"on_each_member's_sign": {"agree": 3, "disagree": 0}, "on_each_pair's_order": {"agree": 3, "disagree": 0}, "mean_difference": 1.34, "mean_absolute_difference_as_percent_of_the_mean_size": 34.8, "mean_absolute_difference_in_changes_between_members_as_percent_of_their_mean_size": 15.4}}}]}